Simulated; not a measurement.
{"material": "A free film of polar orthorhombic (Pca2₁) ZrO2 with (001) faces, 6 layers of cations thick, at -1.5% biaxial strain, bare", "series": ["A free film of polar orthorhombic (Pca2₁) ZrO2 with (001) faces, 6 layers of cations thick, bare. What changes is the strain.", "A free film of a compound in the phase polar orthorhombic (Pca2₁) with (001) faces, 6 layers of cations thick, at -1.5% biaxial strain, bare. What changes is the compound.", "A free film of ZrO2 with faces that come from the fluorite cube's {100}, 6 layers of cations thick, at -1.5% biaxial strain, bare. What changes is the phase and its face.", "A free film of polar orthorhombic (Pca2₁) ZrO2 with (001) faces, 6 layers of cations thick, at -1.5% biaxial strain. What changes is what cancels the polarisation's bound charge."], "method": "Plane-wave PAW DFT in VASP 6.6.1, with static nuclei and a 600 eV cutoff, on a neutral periodic film of Zr12O24 with 14 Å of vacuum and a dipole correction. It was cut from the crystal's r²SCAN+rVV10 structure (indexed on a cell of 5.273, 5.062 and 5.085 Å at 90.0°, 90.0° and 90.0°), with a face of 4.986 × 5.194 Å at 90.0°. Energies are on a 2×2 k-mesh that is shifted off Γ. Levels are on a 2×2 one with Γ, which can miss a band's edge, and so are HSE06's energies, as differences from r²SCAN+rVV10's. One-shot HSE06 is HSE06's energy and levels on r²SCAN+rVV10's orbitals, without self-consistency. There is no vibrational energy, substrate or electrode. The learned potential PET-MAD, with an electrostatic term of ours, relaxed 387 arrangements of a face on 1 cut between the layers of cations, with the inside held, and then 43 whole films. It also relaxed 9 starts made from the forms that like films take at another thickness or strain, in a smaller cell or in a like compound. This film comes from such a start. With steps from PET-MAD, r²SCAN+rVV10 relaxed 6 structures, and this is the lowest. The others ended +0.05, +0.24, +0.25, +1.80 and +1.80 eV from it. One that only DFT keeps may have little or no barrier against leaving its phase. No larger cell was searched, and no other phase unless this film or a like one fell into it. Every atom was free, with no symmetry. The other functionals' values are single points on that structure and on its crystal's. By our own marks, a film keeps its phase if at most a twentieth of its middle layers' bonds break, as few are new, and as vectors they lie within 0.35 Å of the crystal's on average. A bond that moves by over 1.2 Å counts as broken.", "known_errors": ["r²SCAN+rVV10's bare surface energies, as means over Wulff shapes, against 17 measured on oxides, nearly all by calorimetry on powders: 28% off on average (our mark is 25%), and 7 are too large in size; the changes between them are 79% off (mark 50%), and 37 of 49 go the right way. This missed our marks. The measurements disagree too: monoclinic ZrO2 has 3.45 J/m² by its heat of solution (Radha et al., 2009), and 1.93 by that of adsorbing water (Drazin and Castro, 2015).", "r²SCAN+rVV10's shifts of the outer atoms, against 18 from diffraction on TiO2, Al2O3, MgO and ZnO: 64% off on average (our mark is 40%), and 12 are too large in size; 16 of 18 have the right sign. This missed our marks.", "The crystals' ionisation energies in HSE06, one-shot or self-consistent, against 9 from photoemission on oxides and GaN: 7% off on average (our mark is 10%), and 3 are too large in size; the changes between them are 71% off (mark 50%), and 24 of 27 go the right way. This missed our marks.", "A search with twice the effort, from another seed, found a lower form, by over 0.02 J/m², in 0 of 40 bare films that keep their phase. The largest gain was 0.00 J/m², or 0% of their mean surface energy.", "The records give the forms so found, but a film with no such start may have missed as much.", "In PBEsol, Quantum ESPRESSO's energies for each area differ from VASP's by 1.1% on average, in 82 of our bare films.", "On average over the 319 of our bare ZrO2 films that had both, one-shot HSE06 differs from self-consistent HSE06 by 0.2% in the energy for each area, +0.05 eV (+0.6%) in the ionisation energy and +0.12 eV (+2.4%) in the gap."], "doubts": ["Some of these results are doubtful; see the notes after them."], "thickness_at_the_crystal's_density_nm": 1.54, "r²SCAN+rVV10_phase": "Of the 42 bonds that its middle has as cut, it has broken 9, and it has made 3 new. As vectors they lie 0.62 Å from the crystal's. The coordination there is 6.4. So it has left its phase, as it was cut. Of the compound's crystals that we calculated, each turned and strained to fit, the nearest to its middle is monoclinic (P2₁/c), with the atoms a root-mean-square 0.16 Å off, and the next is non-polar orthorhombic (Pbcn), at 0.30 Å. That is no close fit.", "energies": {"about": "The film's energy over that of its crystal under the same strain, for the area of its two faces, so it's their mean.", "excess_energy_J_per_m2": {"r²SCAN+rVV10": 1.671, "r²SCAN": 1.363, "PBEsol": 1.333, "LDA": 1.683, "one-shot HSE06": 1.22, "HSE06": 1.22, "spread_as_percent_of_the_main_value": 28}, "the_compound's_usual_phase": "monoclinic (P2₁/c)", "the_film's_energy_over_that_phase's_crystal_meV_per_cation": {"r²SCAN+rVV10": 507.8, "r²SCAN": 446.3, "PBEsol": 425.7, "LDA": 487.7, "one-shot HSE06": 409.5, "HSE06": 409.9}, "its_own_crystal's_part_of_that_meV_per_cation": {"r²SCAN+rVV10": 57.5, "r²SCAN": 79.1, "PBEsol": 66.6, "LDA": 34.1, "one-shot HSE06": 80.7, "HSE06": 81.1}}, "r²SCAN+rVV10_stress": {"about": "The film's stress beyond its crystal's, as the mean of its two faces. It's positive where a face would shrink, and x is along the cell's first axis.", "excess_stress_N_per_m": {"xx": 1.54, "yy": 6.3, "xy": 5.15}, "the_crystal's_own_GPa": {"xx": -7.12, "yy": -7.45, "xy": -0.03}}, "r²SCAN+rVV10_polarisation": {"the_crystal's_bound_charge_by_formal_charges": "0.94 e on each face of the cell (58 μC/cm²), positive on the bottom"}, "levels_eV": {"the_top's_vacuum_over_the_bottom's": {"r²SCAN+rVV10": 0.0, "r²SCAN": 0.0, "PBEsol": 0.0, "LDA": 0.0, "HSE06": 0.0}, "about_the_edges": "Against the vacuum beside each face. The film's own edges are its last filled and first empty levels, wherever in the film they lie.", "the_film's_own_edges": {"r²SCAN+rVV10": {"top": {"ionisation_energy": 7.51, "electron_affinity": 3.45}, "bottom": {"ionisation_energy": 7.5, "electron_affinity": 3.45}, "gap": 4.06}, "one-shot HSE06": {"top": {"ionisation_energy": 8.27, "electron_affinity": 3.02}, "bottom": {"ionisation_energy": 8.27, "electron_affinity": 3.02}, "gap": 5.25}, "HSE06": {"top": {"ionisation_energy": 8.23, "electron_affinity": 3.09}, "bottom": {"ionisation_energy": 8.22, "electron_affinity": 3.08}, "gap": 5.14}}}, "r²SCAN+rVV10_structure": {"about": "Coordinations are Hoppe's effective ones, with their weighted bond lengths. An anion's charge is Bader's, with its hydrogens'. A face's anions are those down to 1.2 Å under its outer layer of cations.", "space_group_within_0.05_A": "P-1", "its_cut_leaves_two_like_faces": false, "the_crystal": {"coordination": 6.8, "bond_A": 2.136, "bader_charge_e": 2.68, "anions": ["4 O on 3 cations at 2.11 Å, -1.33 e", "4 O on 4 cations at 2.18 Å, -1.35 e"]}, "layers_of_cations_from_the_top": {"coordination": [4.8, 6.2, 6.4, 6.4, 6.2, 4.8], "bond_A": [2.055, 2.114, 2.122, 2.122, 2.114, 2.055], "bader_charge_e": [2.6, 2.66, 2.66, 2.66, 2.66, 2.6]}, "spacings_between_them_A": [2.696, 2.687, 2.682, 2.687, 2.695], "their_changes_from_the_crystal's_percent": [5.0, 4.6, 4.5, 4.6, 5.0], "each_face's_anions_and_any_foreign_ones_inside": {"top": ["2 O on 2 cations at 2.03 Å, -1.27 e", "1 O on 3 cations at 2.06 Å, -1.29 e", "1 O on 4 cations at 2.24 Å, -1.37 e"], "bottom": ["2 O on 2 cations at 2.03 Å, -1.27 e", "1 O on 3 cations at 2.06 Å, -1.29 e", "1 O on 4 cations at 2.24 Å, -1.37 e"]}, "cell_A": [[4.986, 0.0, 0.0], [0.0, 5.194, 0.0], [0.0, 0.0, 29.5]], "fractional_positions": {"O": "0.6881 0.7884 0.7630; 0.1435 0.2985 0.7535; 0.2024 0.7864 0.7040; 0.6064 0.2455 0.6924; 0.6800 0.7353 0.6742; 0.0744 0.1912 0.6592; 0.1492 0.6940 0.6143; 0.5284 0.2475 0.5978; 0.6196 0.7578 0.5848; 0.9970 0.3097 0.5670; 0.0768 0.8104 0.5241; 0.4512 0.2553 0.5059; 0.5456 0.7444 0.4941; 0.9201 0.1894 0.4760; 0.9999 0.6900 0.4330; 0.3773 0.2418 0.4152; 0.4684 0.7522 0.4022; 0.8478 0.3057 0.3857; 0.9228 0.8087 0.3408; 0.3172 0.2647 0.3258; 0.3910 0.7546 0.3076; 0.7950 0.2138 0.2960; 0.8542 0.7020 0.2464; 0.3097 0.2120 0.2370", "Zr": "0.4477 0.5400 0.7317; 0.9141 0.0305 0.7242; 0.3920 0.9583 0.6424; 0.8364 0.4574 0.6307; 0.3180 0.5430 0.5518; 0.7560 0.0420 0.5391; 0.2407 0.9577 0.4609; 0.6789 0.4566 0.4482; 0.1605 0.5424 0.3693; 0.6049 0.0415 0.3576; 0.0836 0.9700 0.2758; 0.5502 0.4605 0.2683"}}, "notes_on_the_results": {"doubts": ["This film has left the phase that it was cut from, so its values are those of the lowest form that was found, and its energy for each area isn't that phase's surface energy. "]}, "run_times": ["a crystal's r²SCAN+rVV10 relaxation in VASP, with steps from PET-MAD, 11 runs (12 to 24 atoms): 274 to 1,537 s each on 16 vCPUs (AMD EPYC, Intel Xeon).", "a search of the faces with the learned potential PET-MAD, 2 runs (36 atoms): 205 to 361 s each on 16 vCPUs (AMD EPYC).", "a film's r²SCAN+rVV10 relaxation in VASP, with steps from PET-MAD, 12 runs (36 atoms): 512 to 3,234 s each on 16 vCPUs (AMD EPYC, Intel Xeon).", "relaxations with the learned potential PET-MAD (36 atoms): 63 s on 8 vCPUs (Intel Xeon).", "a film's single points in VASP, in r²SCAN+rVV10, r²SCAN, PBEsol and the LDA, with Bader's charges by critic2 (36 atoms): 636 s on 16 vCPUs (Intel Xeon).", "a film's one-shot HSE06 single point in VASP, after one in r²SCAN+rVV10 (36 atoms): 321 s on 16 vCPUs (AMD EPYC).", "a film's HSE06 single point in VASP, after one in r²SCAN+rVV10 (36 atoms): 2,024 s on 32 vCPUs (Intel Xeon).", "a crystal's single points in VASP, in r²SCAN+rVV10, r²SCAN, PBEsol and the LDA, with Bader's charges by critic2, 2 runs (12 atoms): 206 to 222 s each on 8 vCPUs (AMD EPYC).", "a crystal's one-shot HSE06 single point in VASP, after one in r²SCAN+rVV10, 4 runs (12 atoms): 146 to 197 s each on 8 vCPUs (AMD EPYC, Intel Xeon).", "a crystal's HSE06 single point in VASP, after one in r²SCAN+rVV10, 2 runs (12 atoms): 631 to 718 s each on 16 vCPUs (AMD EPYC).", "a crystal's single points in VASP, in r²SCAN+rVV10, r²SCAN, PBEsol and the LDA, with Bader's charges by critic2, 2 runs (12 atoms): 179 to 240 s each on 16 vCPUs (AMD EPYC).", "a crystal's HSE06 single point in VASP, after one in r²SCAN+rVV10, 2 runs (12 atoms): 1,148 to 1,197 s each on 32 vCPUs (AMD EPYC).", "a crystal's r²SCAN+rVV10 relaxation in VASP, with steps from PET-MAD, 2 runs (12 atoms): 330 to 446 s each on 8 vCPUs (Intel Xeon)."]}